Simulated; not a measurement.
{"formula": "MgMnTe4", "space_group": "P2_1/c", "property": "relaxed structure and formation energy", "method": {"name": "r²SCAN+rVV10", "program": "dft", "known_error": "On compounds with a large volume per atom in our tests, it missed measured formation enthalpies by 0.06 eV per atom and volumes by 1.7% on average. Its competing phases and elements may have used one too. Put on one zero, their energies agreed within 0.13 meV per atom in nine of ten, but about one magnetic run in fifty ended in another state."}, "notes": ["A learned potential took the relaxation's first steps, and DFT finished it. No distortion of lower symmetry was looked for, except any that an order of spins or orbitals brings, so the crystal may be unstable against one.", "The values with spin–orbit coupling rest on a further run, with no atom moved and the spins started along c. All the others leave it out.", "The hull is built from a list of measured and predicted phases of these elements, in the same method. Most of those were relaxed by a learned potential and then loosely by DFT, which in a few left the potential's cell as it was.", "In our tests the cohesive energies of 22 transition metals missed by 0.4 eV per atom on average, and a compound carries its elements' errors in proportion.", "A label such as Te1 counts that element's sites, in the structure's order.", "The formation energy is relative to hcp Mg, antiferromagnetic δ-Mn (lower in r²SCAN+rVV10 than its usual form) and trigonal Te.", "Our list of phases has no other structure of this formula, so none was compared.", "The relaxed crystal is itself among the listed phases, one from the Materials Project.", "Without a U, the gap in r²SCAN+rVV10 of a compound with moments on an open d shell can be several times too narrow.", "r²SCAN+rVV10 can choose the wrong magnetic order, or give one to a crystal that really has none."], "structure": {"cell": {"a": 6.989, "b": 6.975, "c": 6.969, "beta": 89.81}, "sites": [["Mg", "2a", 0, 0, 0], ["Mn", "2d", 0.5, 0, 0.5], ["Te", "4e", 0.1191, 0.1113, 0.3875], ["Te", "4e", 0.391, 0.6179, 0.3831]], "relaxed_in": "r²SCAN+rVV10", "before_relaxation": {"source": "a calculated one from the Materials Project", "space_group": "P2_1/c", "cell": {"a": 7.034, "b": 7.021, "c": 7.019, "beta": 90.06}, "sites": [["Mg", "2a", 0, 0, 0], ["Mn", "2d", 0.5, 0, 0.5], ["Te", "4e", 0.1208, 0.1117, 0.3881], ["Te", "4e", 0.3905, 0.6189, 0.3815]]}}, "values": {"formation_energy_eV_per_atom": -0.557, "energy_above_hull_meV_per_atom": 6, "cohesive_energy_eV_per_atom": 3.11, "band_gap_eV": 0.5, "gap_is_direct": false, "least_direct_gap_eV": 0.63, "density_g_per_cm3": 5.76, "volume_Å3_per_atom": 28.31, "magnetic_order": "antiferromagnetic", "kind_of_order_is_decided_in_this_method": true, "net_moment_μB_per_formula_unit": 0.0, "formation_energy_with_spin_orbit_eV_per_atom": -0.55, "band_gap_with_spin_orbit_eV": 0.48, "dimensions_of_bonding": 3, "is_polar": false, "nearest_neighbours_Å": {"Te–Te": 2.76, "Mn–Te": 2.88, "Mg–Te": 2.93}, "neighbours": {"Mg": "6 Te (2 at 2.93, 2 at 2.94 and 2 at 2.97 Å) [MgTe₆ octahedron, angles 85 to 95°]", "Mn": "6 Te (2 at 2.88 and 4 at 2.89 Å) [MnTe₆ octahedron, angles 85 to 95°]", "Te1": "1 Te at 2.76 Å, 1 Mn at 2.88 Å and 2 Mg at 2.93 and 2.94 Å", "Te2": "1 Te at 2.77 Å, 2 Mn at 2.89 Å and 1 Mg at 2.97 Å"}, "lowest_mixture_of_other_formulas": [{"formula": "MgTe2", "space_group": "Pa-3", "share_of_atoms": 0.5, "formation_energy_eV_per_atom": -0.716, "structure_is_from": "the Materials Project"}, {"formula": "MnTe2", "space_group": "P-3m1", "share_of_atoms": 0.5, "formation_energy_eV_per_atom": -0.41, "structure_is_by_analogy": true}], "energy_above_that_mixture_meV_per_atom": 6}, "notes_on_the_results": {"notes": ["Through its 6 Te, Mg shares corners with 4 Mg (Mg–Te–Mg 114°) and 8 Mn. Through its 6 Te, Mn shares corners with 8 Mg and 4 Mn (Mn–Te–Mn 117°).", "The MnTe₂ in the mixture lies 5 meV per atom below a measured form, which is in space group Pa-3 (COD 1011352).", "The band gap is indirect, from the zone-boundary point k = (0, 0, 0.5) to the zone-boundary point k = (0.5, 0.5, 0.5). The least direct gap lies at the zone-boundary point k = (0, 0, 0.5). Here k is in the reciprocal axes of the conventional cell."]}, "run_times": {"relaxation_and_ground_state": ["The learned potential PET-OMat, first guess at the structure, which DFT may not use (12 atoms): 9 s on 4 vCPUs (Intel Xeon).", "r²SCAN+rVV10 single point (12 atoms, 36 k-points, spin-polarised): 17 s on 4 vCPUs (AMD EPYC).", "r²SCAN+rVV10 single point, 13 runs (spin-polarised): from 15 s (12 atoms, 128 k-points, light settings) to 35 s (24 atoms, 64 k-points, light settings) on 16 vCPUs (AMD EPYC), summing to 5.4 min.", "r²SCAN+rVV10 relaxation, 2 runs (12 atoms, spin-polarised): 21 s (54 k-points, 5 steps) and 33 s (108 k-points, 6 steps) on 16 vCPUs (AMD EPYC).", "r²SCAN+rVV10 single point with band energies, 3 runs (12 atoms, spin-polarised): from 12 s (36 k-points, bands at 13 k-points) to 49 s (108 k-points, bands at 195 k-points) on 16 vCPUs (AMD EPYC), summing to 88 s.", "r²SCAN+rVV10+SOC single point with band energies (12 atoms, 36 k-points, bands at 13 k-points): 2.5 min on 16 vCPUs (AMD EPYC).", "Together these used 2.8 vCPU-hours."]}}